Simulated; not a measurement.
{"formula": "NaCl", "space_group": "Fm-3m", "property": "the optical frequencies, with the atoms that move in each", "method": {"name": "lattice dynamics at Γ, starting from the crystal as relaxed in revTPSS", "program": "VASP 6.6.1", "run_in": "revTPSS", "as_run": ["VASP calculated the vibrations at Γ from displacements in revTPSS, for the relaxed crystal."], "in_general": "The harmonic frequencies at the zone centre of the primitive cell are calculated in the ground state's own method and magnetic order, for a metal or an insulator. They leave out the longitudinal shift, anharmonicity and the rest of the zone, so they can't show that a crystal is stable. Against 15 or more crystals' measurements, r²SCAN's and HSE06's highest frequency was typically 2 or 3% off, more if soft. Our DFT code gives the force constants, or VASP the forces on displaced atoms, from which our own scripts take them. The scripts impose the crystal's symmetry and the acoustic sum rule, and find the modes."}, "notes": ["VASP calculated the vibrations at Γ from displacements in revTPSS, for the relaxed crystal."], "structure": {"cell": {"a": 5.658}, "sites": [["Na", "4a", 0, 0, 0], ["Cl", "4b", 0.5, 0.5, 0.5]], "relaxed_in": "revTPSS", "starting_structure": "a measured one from the Crystallography Open Database"}, "values": {"lowest_optical_vibration_at_Γ_in_cm⁻¹": 163, "highest_vibration_at_Γ_without_the_longitudinal_shift_in_cm⁻¹": 163}, "notes_on_the_results": {"notes": ["Optical vibrations at Γ in cm⁻¹: 163 (×3). Its kinetic energy is 61% Na and 39% Cl. In a polar crystal these are the transverse frequencies.", "Each element's frequency in cm⁻¹, if one of its atoms moved in every primitive cell, all in step, with the other atoms held, as a root mean square over sites and directions: Na 127 and Cl 102. The root mean square of all the frequencies at Γ, with the three acoustic ones as zero, is 115 cm⁻¹."]}, "run_times": {"this_calculation": ["VASP, revTPSS forces in one displaced cell for Γ phonons, 2 runs (2 atoms, 6×6×6 k-mesh): 26 to 27 s each on 16 vCPUs (AMD EPYC)."]}}